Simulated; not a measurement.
{"material": "amorphous SiO₂/largely crystalline HfO₂ with an oxide layer of 75% U and 25% Be", "family": "dipole layers between amorphous silica and largely crystalline hafnia", "design": {"dopant": "Be", "codopant": "U", "share": 75}, "added_cations_1e14_per_cm2": {"Be": 1.81, "U": 5.44}, "method": "Learned potentials made this structure. NEP89 quenched the two films, and PET-MAD relaxed them, and then, with every mass set to 25 u, melted the middle of the stack at 5000 K, held it at 3200 K for 4.5 ps, cooled it to 1400 K in 9 ps and then to 100 K, and relaxed it. r²SCAN at 500 eV (PAW, Γ point, dipole correction) then relaxed it for up to 12 steps, towards 0.12 eV/Å. Atoms tagged 0 stayed where the potentials put them, and those tagged 2 moved as one body. The undoped stacks' and crystalline oxides' values were calculated beforehand in the DFT code, with the same PAW files. A threshold shift is the vacuum step of a blank, which is the same stack with a layer of HfO₂, less this stack's.", "check_against_measurements": "This method missed its check: for six elements, differences between mean shifts were 0.32 V off, where 0.25 was allowed and predicting no change gives 0.44. That supports a large change's direction, and not its size. The other quantities are unchecked. No measured shift was compared for Be. No measured shift was compared for U.", "limits": "There is no silicon channel, gate metal or fixed charge, and the layer was put at the interface by hand. The potentials have no explicit long-range electrostatics. PET-MAD's energies favour large dipoles more than r²SCAN's do, so it probably exaggerates differences between layers. The slab's free faces can set its gap. The melt's height is fixed by an assumed volume for each oxide, which the added thickness mostly repeats.", "note": "This is one small glass. Its step scatters from glass to glass by 0.6 to 1.2 V, depending on the layer, so only the mean of many is a prediction. A state's shares are as the DFT code divides it among the atoms, and another division would give other shares.", "zero_of_the_shifts": "The blank only adds HfO₂ to HfO₂, which should shift nothing, yet its vacuum step lies 0.26 ± 0.05 V from that of the stack with no layer, for an unknown cause. So the zero of these shifts is unsure by about that much, and those from the blank were mostly more negative than the measured ones. This layer's mean shift is negative from the blank and positive from the stack with no layer, so the calculation doesn't show which way it moves a threshold.", "threshold_shift_of_all_cells_V": {"mean": -0.044, "standard_error": 0.062, "cells": 123, "mean_from_the_stack_with_no_layer": 0.228}, "r2SCAN": {"vacuum_step_hafnia_less_silica_eV": -1.44, "slab_gap_eV": 1.135, "highest_filled_state_shares": {"Si": 0.0, "O": 0.96, "Hf": 0.04, "U": 0.01, "Be": 0.0}, "lowest_empty_state_shares": {"Si": 0.0, "O": 0.1, "Hf": 0.0, "U": 0.9, "Be": 0.0}, "threshold_shift_V": -0.413, "largest_force_left_eV_per_angstrom": 0.089, "dopants": {"Be": {"effective_coordination_number": 3.35, "oxygen_bond_angstrom": 1.583, "share_of_its_oxygens_on_Si": 0.29, "share_of_its_oxygens_on_Hf": 0.43}, "U": {"effective_coordination_number": 4.98, "oxygen_bond_angstrom": 2.053, "share_of_its_oxygens_on_Si": 0.23, "share_of_its_oxygens_on_Hf": 0.46}}, "Si_O_Si_bridges": 44, "oxygens_on_one_Si": 8, "O_O_bonds": 0}, "structure_from_the_learned_potentials": {"cell_angstrom": [10.5, 10.5, 30.0], "elements": "Si Si Si O O O O O Si O O O O O O O O O Si O Si O O O Si O O O O O Si O Si O O Si Si O Si Si Si O O O Si O O O Si O O Si O Si Si O O O O O O O O Si O O O Si Si O Si Si Hf O O Hf Hf O Hf O O O O O O Hf O Hf O Hf Hf O O Hf Hf O O O O Hf O O Hf O O O O Hf Hf Hf O Hf O O O O O Hf O O O O O Hf O Hf Hf O Hf O O O Hf O Hf O O O O O Hf O O O O O O O U O O U O O U O O O O O O O U O O U O O O Be U Be", "tags": "1010001100100101101101001010101101011000111101100110110100011001010110001221222122211212222212121222111211211122111121211121212211112222212111211111111111111111111111111111", "positions_angstrom": [[4.653, 8.622, 11.275], [5.356, 6.507, 6.031], [5.481, 1.709, 9.353], [4.18, 5.397, 5.87], [1.628, 4.806, 5.798], [1.114, 8.47, 7.965], [4.627, 2.673, 10.278], [6.004, 4.087, 11.996], [8.049, 5.33, 6.243], [6.78, 2.412, 8.696], [3.199, 2.085, 14.614], [6.089, 2.103, 6.179], [2.906, 4.525, 8.094], [3.355, 3.523, 12.331], [0.042, 10.028, 6.166], [7.113, 8.594, 17.637], [3.923, 7.695, 12.384], [6.75, 5.894, 5.437], [2.933, 5.59, 9.334], [6.05, 0.496, 10.24], [1.043, 8.726, 6.373], [5.432, 7.934, 10.015], [2.514, 9.02, 5.813], [9.442, 9.755, 8.499], [0.55, 1.773, 9.697], [4.476, 9.098, 7.717], [3.504, 9.498, 10.523], [7.927, 3.803, 6.751], [2.067, 9.948, 12.595], [8.487, 1.21, 6.948], [0.343, 4.737, 10.624], [1.823, 0.96, 10.287], [0.017, 8.71, 9.123], [1.642, 4.166, 14.235], [3.513, 2.834, 6.157], [3.106, 3.532, 13.935], [9.174, 1.26, 12.054], [0.571, 7.324, 5.712], [4.574, 1.642, 6.53], [4.758, 7.742, 8.551], [6.819, 2.986, 12.905], [9.704, 1.409, 10.515], [8.35, 2.651, 12.436], [6.014, 1.56, 12.714], [0.358, 5.767, 6.151], [0.863, 3.309, 10.071], [0.798, 9.109, 10.466], [5.62, 6.753, 7.613], [9.351, 6.058, 8.677], [1.53, 5.74, 10.129], [9.384, 4.986, 9.897], [4.083, 9.208, 6.136], [4.091, 5.183, 10.406], [0.769, 5.405, 13.684], [9.804, 0.37, 7.37], [9.603, 7.439, 9.449], [4.896, 7.964, 5.412], [0.142, 5.61, 7.772], [4.504, 1.344, 8.135], [8.045, 0.081, 11.982], [3.945, 9.639, 15.129], [0.369, 1.413, 8.075], [4.37, 0.25, 5.712], [4.534, 3.902, 11.294], [9.456, 5.36, 5.416], [1.758, 6.732, 13.542], [3.315, 7.041, 8.717], [2.045, 10.02, 10.978], [6.465, 0.288, 11.801], [8.207, 6.273, 7.563], [3.06, 4.377, 6.471], [7.349, 2.369, 7.159], [4.513, 0.308, 19.928], [9.836, 5.137, 24.532], [6.339, 7.944, 24.587], [4.278, 7.35, 19.851], [1.09, 9.095, 24.156], [9.838, 10.387, 24.533], [8.087, 3.844, 24.161], [7.647, 6.258, 15.607], [1.088, 7.625, 22.766], [1.086, 5.101, 22.574], [2.837, 5.137, 24.528], [9.405, 3.594, 20.444], [1.025, 4.708, 19.332], [2.838, 1.262, 23.058], [0.244, 6.682, 17.711], [8.09, 9.094, 24.161], [6.335, 2.694, 24.588], [6.337, 1.258, 23.063], [1.087, 3.845, 24.156], [8.085, 2.374, 22.774], [6.884, 3.683, 20.375], [2.839, 6.511, 23.058], [8.116, 5.263, 20.383], [4.596, 10.35, 22.575], [6.616, 6.704, 20.794], [2.839, 7.947, 24.583], [4.593, 5.102, 22.576], [4.588, 3.845, 24.158], [6.581, 0.119, 15.749], [1.037, 1.215, 16.032], [1.264, 10.395, 20.346], [8.088, 7.624, 22.772], [5.672, 9.456, 12.22], [1.142, 9.413, 14.747], [8.087, 5.098, 22.578], [0.98, 6.768, 19.849], [7.453, 8.472, 19.536], [2.967, 4.422, 18.652], [4.59, 7.626, 22.77], [9.836, 1.259, 23.061], [6.612, 4.266, 16.947], [8.086, 10.263, 19.794], [0.518, 8.733, 19.418], [4.635, 5.231, 19.636], [8.087, 10.349, 22.578], [5.472, 9.162, 16.7], [6.337, 5.135, 24.535], [10.028, 1.199, 21.018], [2.667, 6.774, 21.004], [2.622, 6.584, 18.616], [1.086, 10.35, 22.574], [8.094, 1.769, 20.224], [9.841, 7.947, 24.584], [3.096, 1.398, 16.481], [4.591, 9.095, 24.159], [1.086, 2.374, 22.767], [0.871, 3.116, 20.646], [3.071, 9.301, 20.043], [6.134, 1.333, 20.937], [9.768, 6.448, 20.924], [6.339, 6.509, 23.062], [4.588, 2.376, 22.768], [9.837, 6.51, 23.06], [6.338, 10.385, 24.537], [2.839, 10.388, 24.527], [2.405, 2.974, 17.357], [2.836, 2.697, 24.582], [2.808, 1.089, 20.997], [4.898, 3.507, 20.738], [4.43, 2.383, 19.23], [9.838, 2.697, 24.585], [5.022, 7.215, 15.195], [0.178, 4.978, 12.222], [10.324, 0.852, 13.068], [8.254, 6.32, 18.63], [2.809, 3.72, 20.705], [9.22, 6.206, 16.671], [9.98, 3.986, 17.013], [5.034, 2.29, 16.457], [5.578, 5.387, 15.784], [4.238, 4.601, 14.441], [9.616, 8.403, 16.205], [6.884, 2.037, 16.241], [6.741, 3.457, 14.443], [4.591, 7.68, 17.839], [2.218, 10.082, 17.511], [5.604, 9.0, 20.026], [8.699, 1.888, 15.712], [2.368, 7.66, 16.167], [8.211, 2.131, 18.263], [0.719, 9.149, 16.865], [9.964, 0.193, 17.702], [3.832, 5.333, 16.929], [2.962, 8.22, 14.197], [4.679, 0.088, 17.857], [10.179, 5.813, 14.805], [1.037, 1.692, 19.203], [3.312, 6.884, 17.236], [10.263, 2.108, 17.311], [0.887, 10.402, 13.525]]}, "structure_after_r2SCAN": {"cell_angstrom": [10.5, 10.5, 30.0], "elements": "Si Si Si O O O O O Si O O O O O O O O O Si O Si O O O Si O O O O O Si O Si O O Si Si O Si Si Si O O O Si O O O Si O O Si O Si Si O O O O O O O O Si O O O Si Si O Si Si Hf O O Hf Hf O Hf O O O O O O Hf O Hf O Hf Hf O O Hf Hf O O O O Hf O O Hf O O O O Hf Hf Hf O Hf O O O O O Hf O O O O O Hf O Hf Hf O Hf O O O Hf O Hf O O O O O Hf O O O O O O O U O O U O O U O O O O O O O U O O U O O O Be U Be", "tags": "1010001100100101101101001010101101011000111101100110110100011001010110001221222122211212222212121222111211211122111121211121212211112222212111211111111111111111111111111111", "positions_angstrom": [[4.594, 8.623, 11.269], [5.356, 6.507, 6.031], [5.484, 1.7, 9.34], [4.18, 5.397, 5.87], [1.628, 4.806, 5.798], [1.114, 8.47, 7.965], [4.613, 2.658, 10.248], [5.889, 4.064, 12.002], [8.049, 5.33, 6.243], [6.78, 2.412, 8.696], [3.122, 1.98, 14.482], [6.089, 2.103, 6.179], [2.906, 4.525, 8.094], [3.203, 3.438, 12.207], [0.042, 10.028, 6.166], [6.847, 8.38, 17.451], [3.79, 7.703, 12.353], [6.75, 5.894, 5.437], [2.902, 5.596, 9.32], [6.023, 0.475, 10.232], [1.043, 8.726, 6.373], [5.394, 7.936, 10.032], [2.514, 9.02, 5.813], [9.442, 9.755, 8.499], [0.521, 1.777, 9.681], [4.476, 9.098, 7.717], [3.473, 9.545, 10.546], [7.927, 3.803, 6.751], [1.996, 9.942, 12.623], [8.487, 1.21, 6.948], [0.314, 4.707, 10.551], [1.773, 0.981, 10.332], [0.017, 8.71, 9.123], [1.505, 4.039, 14.182], [3.513, 2.834, 6.157], [2.951, 3.41, 13.803], [9.109, 1.269, 12.018], [0.571, 7.324, 5.712], [4.574, 1.642, 6.53], [4.758, 7.742, 8.551], [6.728, 2.956, 12.86], [9.657, 1.455, 10.493], [8.261, 2.648, 12.404], [5.949, 1.517, 12.711], [0.358, 5.767, 6.151], [0.866, 3.315, 9.969], [0.78, 9.113, 10.477], [5.62, 6.753, 7.613], [9.351, 6.058, 8.677], [1.494, 5.746, 10.118], [9.345, 4.96, 9.861], [4.083, 9.208, 6.136], [4.041, 5.186, 10.413], [0.632, 5.27, 13.597], [9.804, 0.37, 7.37], [9.612, 7.432, 9.458], [4.896, 7.964, 5.412], [0.142, 5.61, 7.772], [4.504, 1.344, 8.135], [8.0, 0.071, 11.96], [3.578, 9.694, 15.126], [0.369, 1.413, 8.075], [4.37, 0.25, 5.712], [4.444, 3.872, 11.252], [9.456, 5.36, 5.416], [1.598, 6.591, 13.449], [3.315, 7.041, 8.717], [2.006, 10.039, 10.997], [6.418, 0.253, 11.789], [8.207, 6.273, 7.563], [3.06, 4.377, 6.471], [7.349, 2.369, 7.159], [4.163, 0.013, 19.717], [9.486, 4.846, 24.264], [5.99, 7.653, 24.32], [4.024, 7.042, 19.69], [0.74, 8.804, 23.889], [9.488, 10.096, 24.266], [7.737, 3.553, 23.894], [7.319, 6.179, 15.341], [0.738, 7.334, 22.498], [0.736, 4.81, 22.306], [2.487, 4.846, 24.26], [9.072, 3.379, 20.24], [0.712, 4.464, 19.104], [2.488, 0.97, 22.79], [-0.007, 6.467, 17.486], [7.74, 8.803, 23.893], [5.985, 2.403, 24.321], [5.987, 0.967, 22.795], [0.738, 3.554, 23.888], [7.736, 2.082, 22.507], [6.56, 3.424, 20.049], [2.489, 6.22, 22.79], [7.776, 5.005, 20.129], [4.246, 10.059, 22.308], [6.253, 6.448, 20.52], [2.489, 7.656, 24.316], [4.243, 4.81, 22.308], [4.238, 3.554, 23.891], [6.322, 0.012, 15.691], [0.906, 0.975, 15.687], [0.927, 10.155, 20.067], [7.739, 7.333, 22.504], [5.624, 9.424, 12.227], [0.862, 9.151, 14.594], [7.737, 4.807, 22.31], [0.669, 6.489, 19.612], [7.154, 8.278, 19.346], [2.66, 4.146, 18.451], [4.241, 7.334, 22.502], [9.486, 0.968, 22.793], [6.469, 4.236, 16.844], [7.765, 10.076, 19.526], [0.17, 8.476, 19.174], [4.329, 4.942, 19.421], [7.737, 10.058, 22.311], [5.225, 8.941, 16.499], [5.987, 4.844, 24.267], [9.702, 0.943, 20.752], [2.348, 6.483, 20.756], [2.354, 6.295, 18.385], [0.736, 10.059, 22.306], [7.789, 1.56, 19.964], [9.491, 7.655, 24.316], [3.013, 1.144, 16.299], [4.242, 8.804, 23.891], [0.736, 2.083, 22.499], [0.531, 2.894, 20.446], [2.742, 9.031, 19.849], [5.784, 1.111, 20.665], [9.432, 6.199, 20.658], [5.989, 6.217, 22.794], [4.239, 2.084, 22.501], [9.487, 6.219, 22.792], [5.988, 10.094, 24.269], [2.489, 10.096, 24.259], [2.058, 2.716, 17.096], [2.486, 2.406, 24.314], [2.44, 0.852, 20.719], [4.582, 3.193, 20.497], [4.031, 2.154, 18.962], [9.488, 2.405, 24.318], [4.748, 7.279, 15.093], [0.082, 4.833, 12.145], [10.259, 0.859, 13.028], [8.003, 6.092, 18.367], [2.479, 3.466, 20.462], [8.933, 5.929, 16.467], [9.682, 3.815, 16.775], [4.871, 2.191, 16.369], [5.382, 5.28, 15.617], [4.092, 4.521, 14.257], [9.325, 8.101, 16.035], [6.736, 1.917, 16.121], [6.613, 3.423, 14.415], [4.353, 7.453, 17.692], [1.798, 9.935, 17.487], [5.306, 8.771, 19.841], [8.52, 1.723, 15.469], [2.158, 7.497, 16.035], [8.01, 1.943, 17.993], [0.414, 8.878, 16.746], [9.69, -0.02, 17.338], [3.691, 5.101, 16.732], [2.744, 8.149, 14.112], [4.333, -0.138, 17.652], [9.954, 5.616, 14.661], [0.637, 1.526, 18.932], [3.101, 6.673, 17.083], [10.196, 1.918, 16.962], [0.76, 10.361, 13.52]]}, "run_times": ["melt and quench of 2 cells with the learned potential PET-MAD, 64 runs (172 atoms): 2,895 to 4,950 s each on 4 vCPUs (AMD EPYC, Intel Xeon).", "r²SCAN relaxation, 128 runs (172 atoms): 465 to 4,455 s each on 16 vCPUs (AMD EPYC, Intel Xeon).", "HSE06 single point, 4 runs (172 atoms): 569 to 924 s each on 16 vCPUs (AMD EPYC)."]}